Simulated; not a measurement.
{"formula": "WO3", "space_group": "P2_1/c", "property": "refractive index and optical absorption", "method": {"name": "r²SCAN by independent particles, moved to HSE06's gap, without excitons, local fields, phonons or spin–orbit coupling", "program": "dft", "known_error": "In our tests on 54 crystals with direct gaps over 1.2 eV, it missed the refractive index measured below the gap by 3% on average, while Abbe numbers were about a quarter too high, and absorption near the edge was often only half the measured."}, "notes": ["If p, d or f levels of W form a band edge, spin–orbit coupling mixes them, which can brighten a weak or forbidden transition, though not one that parity forbids, and can shrink the spread between polarisations.", "The onsets share the error of HSE06's gap. In our tests on 25 oxides of early transition metals to which it gave 2 to 4 eV, HSE06 missed the measured gap, mostly an edge of absorption, by 0.4 eV on average, and was usually too wide.", "The remaining notes are on the crystal's structure and ground state.", "The gap in r²SCAN is typically 20 to 30% too narrow, by our tests."], "caution": "Some of these results are doubtful; see the notes after them.", "values": {"refractive_index_at_long_wavelengths": 2.28, "electronic_permittivity": 5.19, "refractive_index_at_589_nm": 2.39, "refractive_index_at_589_nm_by_polarisation": {"perpendicular to the ab plane": 2.31, "along b": 2.37, "along a": 2.48}, "birefringence_at_long_wavelengths": 0.117, "birefringence_at_589_nm": 0.165, "abbe_number": 15, "onset_of_direct_absorption_at_1_per_μm_eV": 3.54, "onset_above_band_gap_eV": 0.61, "onset_of_direct_absorption_at_10_per_μm_eV": 3.84, "direct_absorption_at_589_nm_per_μm": 0, "efficiency_of_an_ideal_solar_cell_0.5_μm_thick_by_direct_absorption_percent": 1.9}, "measured": ["The measured optical gap is 2.75 eV, taking the transition as indirect, at an unstated temperature, from a Tauc plot of photocurrent, on a nanoporous film, taken here to be of the form with space group P2_1/c (Syrek et al., ACS Applied Materials & Interfaces, 2024).", "A measured optical gap includes the effect of vibrations, which usually narrow it, by as much as 1 eV in the widest gaps. The exciton's binding lowers it too, and only some calculations include that. It can lie above a calculated one where the gap is indirect or forbidden, or where it is read from a Tauc plot, which depends on the kind of transition that is assumed.", "Measured: electronic permittivity 5 (300 K).", "Measured: refractive index 2.5 (single crystal, 298 K, mean of principal indices, modified Chaulnes method).", "Measured: refractive index 2.3.", "Measured: size of the birefringence 0.42 (single crystal, 298 K, maximum birefringence, modified Chaulnes method)."], "structure": {"cell": {"a": 7.341, "b": 7.554, "c": 10.603, "beta": 133.12}, "sites": [["W", "4e", 0.0331, 0.0301, 0.2807], ["W", "4e", 0.4688, 0.5255, 0.7168], ["O", "4e", 0.0229, 0.2406, 0.7353], ["O", "4e", 0.2134, 0.0106, 0.9951], ["O", "4e", 0.2238, 0.0355, 0.5055], ["O", "4e", 0.2787, 0.5339, 0.2787], ["O", "4e", 0.2801, 0.5336, 0.7807], ["O", "4e", 0.5026, 0.7405, 0.2206]], "relaxed_in": "r²SCAN", "starting_structure": "a measured one from the Crystallography Open Database"}, "ground_state": {"method": "r²SCAN", "program": "dft", "energy_above_hull_meV_per_atom": 0, "magnetic_order": "none"}, "notes_on_the_results": {"notes": ["Every transition is moved up by 0.88 eV, which makes the least direct gap 2.93 eV, as in HSE06. That is also its band gap.", "The transition across r²SCAN's least direct gap, at Γ, is forbidden or nearly so: its Kane energy 2|p|²/m is under 0.01 eV. The first transition at that point whose mean Kane energy is 1 eV or more lies 0.78 eV higher.", "Direct absorption that is under 1 per μm, but can still matter in a thick piece, begins at the least direct gap of 2.93 eV.", "Some polarisation reaches 1 per μm at 3.19 eV, and at 3.85 eV all of them do, a spread of 0.67 eV. The first polarisation lies along a and the last perpendicular to the ab plane, 89° apart.", "Up to 10 eV, the mean ε₂, smoothed, has peaks of 7.7 at 6.3 eV and 3.1 at 9.1 eV.", "Sunlight (AM1.5G) offers 2.3 mA/cm² above the band gap of 2.93 eV, of which a film 500 nm thick on a mirror, with no reflection at its front, absorbs 0.8. With only the radiative loss of a perfect absorber with that gap, a film's efficiency would be 1.9%.", "Spin–orbit coupling, which is left out, narrows the least direct gap by 0.08 eV, and may move the onsets by as much."]}, "run_times": {"this_property": ["HSE06 single point with band energies (32 atoms, 3×3×3 k-mesh, bands at 6 k-points): 34 s on 16 vCPUs (AMD EPYC).", "r²SCAN single point with independent-particle optics (32 atoms, 36 k-points, 133 empty bands): 55 min on 4 vCPUs (Intel Xeon).", "r²SCAN single point with independent-particle optics (32 atoms, 36 k-points, 1 k-point for the optics, 85 empty bands): 14 s on 16 vCPUs (AMD EPYC).", "Together these used 3.9 vCPU-hours."]}}